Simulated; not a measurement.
{"formula": "InAlCr2O6", "space_group": "R3", "property": "effective masses", "method": {"name": "r²SCAN+U without spin–orbit coupling or phonons, as the bare bands' conductivity masses, averaged over each edge's carriers at 300 K", "program": "The DFT code and BoltzTraP2 26.3.1"}, "notes": ["A carrier's mass is the harmonic mean over directions.", "The distance to the next band is the least at one k-point, among the states within 0.1 eV of the edge.", "A density-of-states mass is that of one band with both spins which would hold as many carriers.", "Spin–orbit coupling on its heavy atoms can change the masses markedly.", "The moments are held in their order, which a real crystal may have lost at 300 K. Another order, even of nearly the same energy, can halve or double a heavy mass.", "These masses can depend strongly on the U, and with the same U two codes differed by a quarter in one of our tests. Real carriers in such a crystal may hop as small polarons, which are left out.", "Coordinates of k are in the reciprocal axes of the conventional cell.", "The remaining notes are on the crystal's structure and ground state.", "In our tests on oxides, the gap in r²SCAN with a U missed measured ones by 0.5 eV on average, and was about as often too wide as too narrow.", "r²SCAN+U can choose the wrong magnetic order, or give one to a crystal that really has none."], "caution": "Some of these results are doubtful; see the notes after them.", "values": {"electron_mass_mₑ": 2.3, "electron_masses_by_direction_mₑ": {"in the ab plane": 2.1, "along c": 3.0}, "electron_density_of_states_mass_mₑ": 3.8, "effective_density_of_conduction_states_at_300_K_per_cm3": 1.8e+20, "conduction_bottom_at": "zone-boundary point k = (0, 0.5, 1)", "distance_to_the_next_conduction_band_of_its_spin_eV": 0.24, "distance_to_the_conduction_bottom_of_the_other_spin_eV": 0.72, "hole_mass_mₑ": 8.8, "hole_masses_by_direction_mₑ": {"in the ab plane": 11, "along c": 6.0}, "hole_density_of_states_mass_mₑ": 15, "effective_density_of_valence_states_at_300_K_per_cm3": 1.4e+21, "valence_top_at": "near k = (0.6, −0.4, 0.92)", "distance_to_the_next_valence_band_of_its_spin_eV": 0.01, "distance_to_the_valence_top_of_the_other_spin_eV": 1.22}, "structure": {"cell": {"a": 5.071, "c": 13.647}, "sites": [["In", "3a", 0, 0, 0], ["Al", "3a", 0, 0, 0.4881], ["Cr", "3a", 0, 0, 0.2864], ["Cr", "3a", 0, 0, 0.7921], ["O", "9b", 0.0179, 0.3449, 0.5491], ["O", "9b", 0.0269, 0.7285, 0.3906]], "relaxed_in": "r²SCAN+U (U = 1 eV on Cr)", "starting_structure": "a calculated one from the Alexandria database"}, "ground_state": {"method": "r²SCAN+U", "program": "dft", "energy_above_hull_meV_per_atom": 54, "magnetic_order": "ferromagnetic"}, "notes_on_the_results": {"on_the_method": {"known_error": "We have no test on magnets or on bands as narrow as its holes', whose masses depend strongly on the functional and the U, and whose real carriers often hop as small polarons."}}, "run_times": {"this_property": ["r²SCAN+U single point with band energies, 6 runs (10 atoms, 8×8×8 k-mesh, spin-polarised): from 13 s (bands at 1 k-point) to 27 s (bands at 320 k-points) on 16 vCPUs (AMD EPYC), summing to 2.2 min.", "BoltzTraP2, band interpolation and Boltzmann transport (10 atoms, 6 bands, 623 irreducible k-points): 13 s on 4 vCPUs (AMD EPYC).", "Together these used 36 vCPU-minutes."]}}